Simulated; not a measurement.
{"formula": "Ge2Sb2Te5", "space_group": "Cm", "property": "Seebeck coefficient against doping and temperature", "of": {"carriers": "holes"}, "method": {"name": "Boltzmann equation at a constant relaxation time, on r²SCAN's bands with spin–orbit coupling and without rVV10", "program": "The DFT code and BoltzTraP2 26.3.1", "known_error": "In our tests on six undoped semimetals at 300 K, it had the wrong sign in four, and missed the measured coefficients by 9 to 177 μV/K. In later tests with the DFT code on ScAs and WSi₂, whose bands overlap by over 1 eV, it had the right signs, and missed their small coefficients by up to 7 μV/K. Our only test on a doped crystal whose bands overlap by over 0.1 eV in r²SCAN was Cu₃SbSe₄, which is really a semiconductor, and there it missed measured coefficients by up to 340 μV/K."}, "notes": ["BoltzTraP2 interpolated the bands from 790 k-points that symmetry leaves distinct, and misses further points near the edges by about 12 meV.", "Each mass is that of one parabolic band with as many holes and the same conductivity or Seebeck coefficient. Those are of the holes alone, and count the undoped crystal's own among them.", "The values without an axis are for grains of all orientations side by side. In so low a symmetry the axes are the conductivity's principal ones, which are found anew at each doping and temperature.", "While one sign of carrier conducts, the coefficient depends on how the relaxation time changes with energy, and not on its length. The second set of values has scattering in proportion to the density of states, which in doped crystals missed measurements by more, nearly always falling short, and sometimes had the wrong sign. Among undoped semimetals it had the measured sign in CoSi, NbP, NbAs, TaAs and ScAs, but on r²SCAN's bands not in Fe₂VAl.", "Doping only moves the Fermi level in the static crystal's bands, which is crude at 10²¹ per cm³. Phonon drag and polarons are left out, and whether the crystal can be so doped or so heated isn't calculated."], "caution": "Some of these results are doubtful; see the notes after them.", "values": {"seebeck_coefficient_microvolt_per_K": null}, "structure": {"cell": {"a": 13.703, "b": 6.035, "c": 9.691, "beta": 136.11}, "sites": [["Ge", "2a", 0, 0, 0], ["Ge", "2a", 0.208, 0, 0.8004], ["Sb", "2a", 0.3817, 0, 0.5731], ["Sb", "2a", 0.5973, 0, 0.4206], ["Te", "2a", 0.079, 0, 0.4054], ["Te", "2a", 0.2747, 0, 0.1896], ["Te", "2a", 0.4848, 0, 0.0058], ["Te", "2a", 0.6879, 0, 0.8102], ["Te", "2a", 0.891, 0, 0.6189]], "relaxed_in": "r²SCAN+rVV10", "starting_structure": "a calculated one from the Materials Project"}, "ground_state": {"method": "r²SCAN+rVV10", "program": "dft", "energy_above_hull_meV_per_atom": 58, "magnetic_order": "none"}, "notes_on_the_results": {"notes": ["The interpolation misses further points near the edges by about 12 meV, which is more than our check allows. So the figures are only a guide, and aren't counted as this crystal's values.", "The undoped crystal's own electrons and holes change the coefficient by 10 μV/K or more up to 10²⁰ per cm³ at 300 K, up to 10²⁰ at 600 K and up to 10²¹ at 900 K, and the second set's often at heavier doping and lower temperature too. Those values, of which some even have their sign reversed, hang on the overlap, and on giving electrons and holes the same relaxation time. r²SCAN can close a real gap. HSE06 gives these bands no gap.", "The bands have an overlap of 0.22 eV, against an overlap of 0.15 eV without spin–orbit coupling. A narrow gap or an overlap can change much with the method, and these results with it.", "Within 0.3 eV of their top, the valence bands have maxima at a point near k = (0.65, 0.37, −0.11) (4 valleys, with one spin), at a point near k = (0.67, 0.36, −0.11) (4 valleys, with one spin, 0.08 eV lower), at a point near k = (0.06, 0.31, 0.11) (4 valleys, with one spin, 0.26 eV lower) and at a point near k = (0.67, 0.42, −0.65) (4 valleys, with one spin, 0.26 eV lower). Here k is in the reciprocal axes of the conventional cell. Valleys with a barrier of under 15 meV between them count as one. Where the coupling parts the spins, a valley that is named for a point may lie beside it.", "If the real crystal has a gap, even HSE06 may leave it too narrow or closed, since the structure was relaxed without one, which can move the bonds that set it.", "The undoped values hang on the overlap, and the coefficient above all on the assumption that electrons and holes have the same relaxation time.", "The highest power factor is sought among the dopings of 10¹⁷ to 10²¹ per cm³ that give the coefficient the carriers' own sign, and leave the Fermi level within 0.5 eV of the overlap. At 900 K it is still rising at one of those limits. At 300, 600 and 900 K its coefficient is under 100 μV/K in size, so the carriers' own conduction of heat would leave a poor thermoelectric.", "The remaining notes are on the crystal's structure and ground state.", "Another structure of this formula, one from the Materials Project in space group P-3m1, whose strongest bonds, judged by their lengths, form layers, lies 35 meV per atom below the crystal.", "The ground state's bands, in r²SCAN+rVV10, touch or overlap only slightly, and that functional can close a real gap."]}, "run_times": {"this_property": ["r²SCAN single point, 2 runs (9 atoms): 6 s (32 k-points) and 22 s (144 k-points) on 4 vCPUs (AMD EPYC).", "r²SCAN single point with band energies, 3 runs (9 atoms, 100 k-points): from 12 s (bands at 60 k-points) to 16 s (bands at 112 k-points) on 16 vCPUs (AMD EPYC), summing to 42 s.", "r²SCAN single point with band energies (9 atoms, 100 k-points, bands at 14 k-points): 21 s on 4 vCPUs (AMD EPYC).", "r²SCAN+SOC single point with band energies, 4 runs (9 atoms, 72 k-points): from 39 s (bands at 46 k-points) to 2.5 min (bands at 262 k-points) on 16 vCPUs (AMD EPYC), summing to 7.2 min.", "BoltzTraP2, band interpolation and Boltzmann transport (9 atoms, 20 bands, 790 irreducible k-points): 32 s on 4 vCPUs (AMD EPYC).", "BoltzTraP2, band interpolation and search for valleys (9 atoms, 20 bands, 790 irreducible k-points): 24 s on 4 vCPUs (AMD EPYC).", "Together these used 2.2 vCPU-hours."]}}